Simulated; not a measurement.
{"formula": "PbGaO(BO3)", "space_group": "Pnma", "property": "effective masses", "method": {"name": "r²SCAN without spin–orbit coupling or phonons, as the bare bands' conductivity masses, averaged over each edge's carriers at 300 K", "program": "The DFT code and BoltzTraP2 26.3.1", "known_error": "Without spin–orbit coupling, masses in compounds of Tl, Pb, Bi, Po or At can be far off, and in our tests on two lead chalcogenides were about four times the measured ones or more."}, "notes": ["A carrier's mass is the harmonic mean over directions.", "The distance to the next band is the least at one k-point, among the states within 0.1 eV of the edge.", "Spin–orbit coupling on its heavy atoms can change the masses markedly.", "Coordinates of k are in the reciprocal axes of the conventional cell.", "The remaining notes are on the crystal's structure and ground state.", "The gap in r²SCAN is typically 20 to 30% too narrow, by our tests.", "With spin–orbit coupling a gap in r²SCAN is usually too narrow, so it needn't be nearer the real one than the gap without."], "structure": {"cell": {"a": 7.093, "b": 5.902, "c": 8.223}, "sites": [["Pb", "4c", 0.0692, 0.25, 0.3599], ["Ga", "4a", 0, 0, 0], ["B", "4c", 0.2761, 0.25, 0.7634], ["O", "4c", 0.1748, 0.25, 0.9063], ["O", "4c", 0.4004, 0.25, 0.3845], ["O", "8d", 0.1716, 0.5474, 0.1924]], "relaxed_in": "r²SCAN", "starting_structure": "a measured one from the Crystallography Open Database"}, "values": {"electron_mass_mₑ": 0.86, "electron_masses_by_direction_mₑ": {"along b": 0.47, "along c": 1.1, "along a": 2.1}, "electron_density_of_states_mass_mₑ": 2.6, "effective_density_of_conduction_states_at_300_K_per_cm3": 1e+20, "conduction_bottom_at": "near k = (0, 0.27, 0.25)", "distance_to_the_next_conduction_band_eV": 0.2, "hole_mass_mₑ": 2.1, "hole_masses_by_direction_mₑ": {"along c": 1.1, "along b": 4.0, "along a": 4.4}, "hole_density_of_states_mass_mₑ": 3.6, "effective_density_of_valence_states_at_300_K_per_cm3": 1.7e+20, "valence_top_at": "Γ", "distance_to_the_next_valence_band_eV": 0.25}, "ground_state": {"method": "r²SCAN", "program": "dft", "energy_above_hull_meV_per_atom": 0, "magnetic_order": "none"}, "run_times": {"this_property": ["r²SCAN single point with band energies, 6 runs (28 atoms, 36 k-points): from 13 s (bands at 39 k-points) to 51 s (bands at 320 k-points) on 16 vCPUs (AMD EPYC), summing to 2.9 min.", "r²SCAN single point with band energies (28 atoms, 36 k-points, bands at 2 k-points): 15 s on 4 vCPUs (AMD EPYC).", "BoltzTraP2, band interpolation and Boltzmann transport (28 atoms, 4 bands, 731 irreducible k-points): 15 s on 4 vCPUs (AMD EPYC).", "Together these used 49 vCPU-minutes."]}}